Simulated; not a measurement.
{"property": "XPS core-level shifts at a defect", "host": "zinc-blende GaAs", "formula": "GaAs", "space_group": "F-43m", "defect": "Sn on a site of Ga", "symbol": "Sn_Ga(+1)", "charge": 1, "series": ["Core-level shifts of the host's atoms around a guest on a site of Ga in zinc-blende GaAs"], "method": "Every value is calculated by DFT, and not measured, in the plane-wave PAW program VASP 6.6.1. The cell has 216 sites, on a lattice from r²SCAN in our DFT code, with one mean-value k-point, a cutoff of 410 eV, a finer grid for the density than usual and the PAW files As_GW, Ga_GW and Sn_d. The Ga that gets a hole has Ga_d_GW instead, whose d shell is in the valence, both with the hole and without, but not in the relaxation or the table of atoms. The start is the lowest state of this charge in an earlier search of many sites, shapes and spins, in r²SCAN and HSE06. Its relaxation is in the meta-GGA r²SCAN, as a closed shell. That state's bonds, charges and core levels are used to choose at most three atoms, within 5.5 Å of the defect. On that structure, r²SCAN, the screened hybrid HSE06 and the GGA PBEsol give each one's binding energy as the difference of two total energies (ΔSCF), without and with a whole core hole. Its electron leaves the cell, the valence electrons relax, and the atoms and the other core electrons are held. The hole has no spin, and there is no spin–orbit coupling. Such an energy holds a constant of the PAW file, so only its shift is given, from a reference in the same supercell. Our own code aligns each cell with the perfect one by its far atoms' core levels, and takes out the potential of a charged defect's images, as Kumagai and Oba's point charges (Phys. Rev. B 89, 195205) in the crystal's calculated static permittivity. Bader charges are from critic2, with the smooth valence density summed in the whole density's basins, so they can differ from all-electron ones. The warm-ups start from neutral atoms' density, which in a charged cell draws a harmless warning from VASP's mixer (BRMIX).", "definitions": "A positive shift is to a higher binding energy. It's that between two peaks of one sample, with one Fermi level, in the limit of few defects. A defect that moves the Fermi level also moves all the peaks together, which isn't counted. A charged defect's own potential is counted, with no screening by free carriers or by a nearby defect of the other sign. The initial-state part is from the Kohn–Sham core level in the ground state, and the screening part is the rest, which is negative where the electrons screen the hole better than at the reference. The final state is the one that an SCF with a closed shell reached, and there are no satellites, widths or intensities. Few atoms lie beside a dilute defect, so a shift doesn't show that its peak could be seen. A small v is a vacancy.", "lab_check": "This method missed its lab check, whose mark was a mean miss of 25%. On 36 shifts of a host's atom with one or two known bonds changed, r²SCAN's mean miss was 0.63 eV, or 56% of the measured shifts' mean size (59% in HSE06 and 52% in PBEsol). Of the 34 that were measured at 0.3 eV or more, it gave 33 the right sign and 1 almost no shift, but it gave the smaller shift of Si–H in silicon the wrong sign. All are lines of O, C, Si, Ge or As, so no metal's line was checked, and none was measured at a lone defect in a bulk crystal. They are of the same bond at a surface, at an interface or in a film, where its strain, screening and charge differ. Our shift was too large in 13 of the 14 where our defect was charged (mostly O–H), and too small in 15 of the 22 where it was neutral. On 6 shifts between two forms of a guest, mostly in heavily doped or implanted samples, r²SCAN's mean miss was 2.55 eV (89%), with every sign right. Most of that miss is from two shifts in SiO₂ between forms of opposite charge, which it made about 2.5 times too large.", "known_error": "In our tests in r²SCAN, a cell about twice as large moved 35 shifts at 16 charged defects by a mean 0.02 eV (1.5% of their mean size) and at most 0.08, and 12 shifts at 6 neutral ones by a mean 0.04 eV (6%) and at most 0.15, at a deep defect in silicon. A cutoff of 600 eV with harder PAW files for the light elements moved 20 shifts by a mean 0.01 eV (0.7%). Like atoms' core levels in the perfect cells differ by up to 0.04 eV, and mostly by under 0.01, so a shift of under 0.1 eV means little. Searching 61 defects again, with three times the random moves, found a lower state at 7 of their 183 stable charges (4%).", "notes": ["Sn's own line isn't given, as this defect is the reference for Sn's other forms in this crystal.", "With one k-point, atoms that should be alike beside a deep defect in silicon can differ in their places and shifts, and the most shifted of them is the one given. This host's narrow gap probably gives it the same error.", "This PAW file for As freezes the shallow 3d shell that holds the hole, which can put its shifts off, above all beside O or F. "], "lines": [{"line": "As 3d", "atom": "As2", "which": "the As whose bonds the defect changes most, or one of several such, which is on or near a site of its own, 2.6 Å from the nearest part of the defect", "neighbours_in_r²SCAN": "3 Ga at 2.47 Å and 1 Sn at 2.60 Å", "Bader_charge_in_r²SCAN_e": -0.66, "against": "the line of As in the perfect crystal", "shift_eV": {"r²SCAN": 0.46, "HSE06": 0.48, "PBEsol": 0.43}, "agreement_between_methods": "The three methods agree on the sign. They span 0.05 eV, or 11% of their mean size.", "parts_in_r²SCAN_eV": {"initial_state": 0.51, "screening": -0.05}, "alignment_and_images_included_in_r²SCAN_eV": 0.2, "reference_sites_in_r²SCAN": [{"neighbours": "4 Ga at 2.45 Å", "Bader_charge_e": -0.67}]}, {"line": "Ga 2p", "atom": "Ga6", "which": "of the Ga at and around the defect, the one with the largest initial-state shift, which is on or near a site of its own, 4.1 Å from the nearest part of the defect", "neighbours_in_r²SCAN": "4 As at 2.44 to 2.47 Å", "Bader_charge_in_r²SCAN_e": 0.67, "against": "the line of Ga in the perfect crystal", "shift_eV": {"r²SCAN": 0.26, "HSE06": 0.27, "PBEsol": 0.25}, "agreement_between_methods": "The three methods agree on the sign. They span 0.02 eV, or 8% of their mean size.", "parts_in_r²SCAN_eV": {"initial_state": 0.27, "screening": -0.01}, "alignment_and_images_included_in_r²SCAN_eV": 0.19, "reference_sites_in_r²SCAN": [{"neighbours": "4 As at 2.45 Å", "Bader_charge_e": 0.67}]}], "structure_in_r²SCAN": {"shape": "One Sn lies on a 4-fold site of Ga, with 4 As at 2.60 Å.", "largest_force_eV_per_Å": 0.01, "triplet_above_the_closed_shell_at_this_structure_and_k_point_eV": 1.52, "nearest_and_most_shifted_atoms": {"columns": "atom, x, y and z (Å from the defect's middle), Bader charge (e), and initial-state shift (eV; As 3d and Ga 2p) from its own site in the perfect crystal, or for one of the defect's own atoms from its reference. The initial-state shifts of Ga are rough here, with the d shell frozen, which has moved them by up to 0.6 eV, or more than their size", "rows": ["Sn1 0.000 0.000 0.000 +0.81 –", "As2 1.502 1.495 1.502 -0.66 +0.51", "As3 1.502 -1.502 -1.495 -0.66 +0.51", "As4 -1.495 -1.502 1.502 -0.66 +0.51", "As5 -1.500 1.500 -1.500 -0.66 +0.51", "Ga6 0.028 2.871 -2.871 +0.67 +0.25", "Ga7 -2.871 -0.028 -2.871 +0.67 +0.25", "Ga8 -2.871 2.871 0.028 +0.67 +0.25", "Ga9 -0.023 -2.874 -2.869 +0.67 +0.25", "Ga10 -0.023 2.869 2.874 +0.67 +0.25", "Ga11 2.874 0.024 -2.869 +0.67 +0.25", "Ga12 -2.869 0.024 2.874 +0.67 +0.25", "Ga13 2.874 2.869 -0.023 +0.67 +0.25", "Ga14 -2.869 -2.874 -0.023 +0.67 +0.25", "Ga15 0.030 -2.874 2.875 +0.67 +0.25", "Ga16 2.875 -0.030 2.874 +0.67 +0.25"]}, "primitive_cell_Å": ["2.8340 -2.8341 0.0000", "-2.8340 0.0000 -2.8340", "2.8340 2.8341 0.0000"], "supercell_matrix": [[3, 6, 3], [3, 0, 3], [3, 0, -3]], "nearest_image_Å": 17}, "run_times": ["r²SCAN relaxation in VASP, with core levels and a triplet's single point (216 atoms): 1,182 s on 16 vCPUs (AMD EPYC).", "r²SCAN relaxation of the perfect cell in VASP, with core levels (216 atoms): 655 s on 16 vCPUs (AMD EPYC).", "r²SCAN single point in VASP, and its Bader charges in critic2, 2 runs (216 atoms): 976 to 1,137 s each on 16 vCPUs (AMD EPYC).", "r²SCAN single points without a core hole and with each, in VASP, from a semilocal warm-up, 4 runs (216 atoms): 730 to 1,497 s each on 16 vCPUs (AMD EPYC).", "HSE06 single point without a core hole, in VASP, from a semilocal warm-up, 4 runs (216 atoms): 1,531 to 2,842 s each on 16 vCPUs (AMD EPYC, Intel Xeon).", "HSE06 single point with a core hole, in VASP, from a semilocal warm-up, 4 runs (216 atoms): 1,613 to 2,921 s each on 16 vCPUs (AMD EPYC, Intel Xeon).", "PBEsol single points without a core hole and with each, in VASP, from a semilocal warm-up, 4 runs (216 atoms): 473 to 630 s each on 16 vCPUs (AMD EPYC).", "PBEsol single point without a core hole, in VASP, from a semilocal warm-up (216 atoms): 140 s on 16 vCPUs (Intel Xeon)."]}